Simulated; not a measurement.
{"formula": "HF", "space_group": "Cmcm", "property": "refractive index and optical absorption", "method": {"name": "r²SCAN+rVV10 by independent particles, moved to HSE06's gap, without excitons, local fields, phonons or spin–orbit coupling", "program": "dft", "known_error": "In our tests on three crystals of molecules or rare-gas atoms the refractive index was 6 to 9% too high, partly because their relaxed cells are denser than the measured ones."}, "notes": ["The onsets rest on HSE06's gap, which is too narrow in such crystals, and leave out excitons, which lower a real edge and so take back much of that error, or reverse it. In our two tests, that gap lay 0.3 and 0.4 eV above the measured edge of absorption.", "The remaining notes are on the crystal's structure and ground state.", "In a crystal of molecules, the gap in r²SCAN+rVV10 was typically 35 to 45% narrower than by G₀W₀ in our tests."], "caution": "The crystal's structure or ground state is in some doubt; see the notes after the results.", "structure": {"cell": {"a": 2.906, "b": 4.418, "c": 5.169}, "sites": [["H", "4c", 0, 0.0666, 0.25], ["F", "4c", 0, 0.8534, 0.25]], "relaxed_in": "r²SCAN+rVV10", "starting_structure": "a calculated one from the Materials Project"}, "values": {"refractive_index_at_long_wavelengths": 1.32, "electronic_permittivity": 1.75, "refractive_index_at_589_nm": 1.33, "refractive_index_at_589_nm_by_polarisation": {"along a": 1.31, "along b": 1.39, "along c": 1.28}, "birefringence_at_long_wavelengths": 0.101, "birefringence_at_589_nm": 0.102, "abbe_number": 140, "onset_of_direct_absorption_at_1_per_μm_eV": 9.79, "onset_above_band_gap_eV": 0.03, "onset_of_direct_absorption_at_10_per_μm_eV": 10.7, "direct_absorption_at_589_nm_per_μm": 0, "efficiency_of_an_ideal_solar_cell_0.5_μm_thick_by_direct_absorption_percent": 0.0}, "ground_state": {"method": "r²SCAN+rVV10", "program": "dft", "energy_above_hull_meV_per_atom": 46, "magnetic_order": "none"}, "notes_on_the_results": {"notes": ["Every transition is moved up by 1.62 eV, which makes the least direct gap 9.77 eV, as in HSE06. That is also its band gap.", "The transition across r²SCAN+rVV10's least direct gap, at Γ, is allowed: its Kane energy 2|p|²/m is 2.72 eV, as a mean over polarisations (8.2 along a, 0.00 along b and 0.00 along c).", "Some polarisation reaches 1 per μm at 9.77 eV, and at 11.15 eV all of them do, a spread of 1.39 eV. By axis, it is first reached at 9.77 eV along a, 11.15 eV along b and 10.08 eV along c.", "The remaining notes are on the crystal's structure and ground state.", "The crystal's relaxation began in space group Cmc2_1 with 4 atoms in the primitive cell, and ended within 0.03 Å of the higher symmetry of space group Cmcm.", "The crystal lies 46 meV per atom above another structure of this formula, one from our own calculations in space group Cmc2_1."]}, "run_times": {"this_property": ["HSE06 single point with band energies (4 atoms, 180 k-points, bands at 4 k-points): 4 s on 16 vCPUs (Intel Xeon).", "r²SCAN+rVV10 single point with independent-particle optics (4 atoms, 512 k-points, 256-point k-mesh for the optics, 20 bands, k·p interpolation between the k-points): 15 s on 4 vCPUs (Intel Xeon).", "r²SCAN+rVV10 single point with independent-particle optics (4 atoms, 512 k-points, 1 k-point for the optics, 9 empty bands): 9 s on 4 vCPUs (Intel Xeon).", "Together these used 2.7 vCPU-minutes."]}}